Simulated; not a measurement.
{"formula": "BaSrZnSe3", "space_group": "Pnma", "property": "electric field gradients and quadrupole couplings", "method": {"name": "r²SCAN+rVV10", "program": "dft", "known_error": "In our tests on 74 crystals, 83 quadrupole couplings of various elements lay typically 10% from the measured ones, and within 25% four times in five, though small ones can be far off."}, "notes": ["The gradients are for atoms at rest. Vzz is the tensor's principal value of largest size. A coupling is the size of eQVzz/h, for the isotope's tabulated quadrupole moment Q (Stone, IAEA, INDC(NDS)-0833, 2021). A site's number counts its element's sites in the structure's order.", "The remaining notes are on the crystal's structure and ground state.", "The gap in r²SCAN+rVV10 is typically 20 to 30% too narrow, by our tests."], "caution": "Some of these results are doubtful; see the notes after them.", "structure": {"cell": {"a": 9.254, "b": 4.341, "c": 16.772}, "sites": [["Ba", "4c", 0.0755, 0.25, 0.2057], ["Sr", "4c", 0.2717, 0.25, 0.9566], ["Zn", "4c", 0.1379, 0.25, 0.6337], ["Se", "4c", 0.1886, 0.25, 0.7776], ["Se", "4c", 0.364, 0.25, 0.5594], ["Se", "4c", 0.4962, 0.25, 0.1006]], "relaxed_in": "r²SCAN+rVV10", "starting_structure": "a calculated one from the Open Quantum Materials Database"}, "values": {"sites": {"Ba": {"Vzz_1e21_V_per_m2": -2.69, "asymmetry": 0.68, "isotope": "137Ba", "quadrupole_coupling_size_MHz": 15.4, "highest_NQR_line_MHz": 8.26}, "Sr": {"Vzz_1e21_V_per_m2": 3.17, "asymmetry": 0.64, "isotope": "87Sr", "quadrupole_coupling_size_MHz": 23.4, "highest_NQR_line_MHz": 3.77}, "Zn": {"Vzz_1e21_V_per_m2": -3.21, "asymmetry": 0.05, "Vzz_axis": "at 24° to its shortest bond (to Se)", "isotope": "67Zn", "quadrupole_coupling_size_MHz": 9.47, "highest_NQR_line_MHz": 2.84}, "Se1": {"Vzz_1e21_V_per_m2": 14.0, "asymmetry": 0.07}, "Se2": {"Vzz_1e21_V_per_m2": 15.6, "asymmetry": 0.29}, "Se3": {"Vzz_1e21_V_per_m2": 17.5, "asymmetry": 0.8}}}, "ground_state": {"method": "r²SCAN+rVV10", "program": "dft", "energy_above_hull_meV_per_atom": 27, "magnetic_order": "none"}, "notes_on_the_results": {"notes": ["Among the atoms of Zn, Vzz lies along 2 different directions.", "Where the asymmetry is near 1, Vzz's sign and axis say little."]}, "run_times": {"this_property": ["r²SCAN+rVV10 single point with electric field gradients (24 atoms, 72 k-points): 22 s on 16 vCPUs (AMD EPYC)."]}}